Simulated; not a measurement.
{"formula": "Rb3Sc2PuSe6", "space_group": "C2/m", "property": "magnetic ordering temperature, exchange couplings and magnons", "method": {"name": "r²SCAN+rVV10 fit to collinear orders' energies, with a classical Monte Carlo", "program": "The DFT code and UppASD 6.0.2", "known_error": "Our tests had too few crystals with such spins to give its error."}, "notes": ["These values belong to the calculated collinear order, which may well not be the real one, and another order would have others.", "The couplings are from the energies of collinear orders, with the relaxed crystal held. 10 runs were made, in cells of up to 24 atoms. The k-meshes have 30 to 32 points.", "The Curie–Weiss temperature is much rougher than an ordering temperature, and can have the wrong sign where couplings compete.", "With the same couplings, quantum spins S would have mean-field and Curie–Weiss temperatures (S + 1)/S times as large as these classical ones.", "The remaining notes are on the crystal's structure and ground state.", "A partly filled 5f shell has several states in r²SCAN, and a calculation can end in one that is up to 0.1 eV per atom above the lowest, with another gap and another ranking of the magnetic orders.", "r²SCAN puts the filled 5f levels of plutonium too high and the empty ones too low, so the real gap may be much wider than r²SCAN's.", "With spin–orbit coupling a gap in r²SCAN+rVV10 is usually too narrow, so it needn't be nearer the real one than the gap without.", "r²SCAN+rVV10 can choose the wrong magnetic order, or give one to a crystal that really has none."], "caution": "Some of these results are doubtful; see the notes after them.", "values": {"curie_temperature_K": null}, "structure": {"cell": {"a": 7.097, "b": 12.36, "c": 8.2, "beta": 106.92}, "sites": [["Rb", "2a", 0, 0, 0], ["Rb", "4g", 0, 0.3376, 0], ["Sc", "4h", 0, 0.1671, 0.5], ["Pu", "2d", 0, 0.5, 0.5], ["Se", "4i", 0.2132, 0, 0.6901], ["Se", "8j", 0.2388, 0.3244, 0.6917]], "relaxed_in": "r²SCAN+rVV10", "starting_structure": "a calculated one from the Alexandria database"}, "ground_state": {"method": "r²SCAN+rVV10", "program": "dft", "energy_above_hull_meV_per_atom": 10, "magnetic_order": "ferromagnetic", "kind_of_order_is_decided_in_this_method": false}, "notes_on_the_results": {"notes": ["The fit is too poor for any of the figures below to be given as a value. Such a misfit comes from couplings of more than two spins, from orbitals that are filled differently in different orders, or from longer couplings than could be fitted.", "They are fitted to E = −Σ J e·e over pairs of unit vectors, so a positive J favours parallel spins. There are 4 couplings, out to 9.2 Å, which take in those of longer bonds. Of the couplings, 2 are too small to tell from none, and taken as none. The fit misses the energies by 0.02 meV per spin, where those energies span 0.12 meV per spin. The spins are Pu 5.0 μB, by the orders' net moments. Spin–orbit coupling is left out, and the functional describes the f moments of Pu badly, so what follows may be far from the truth.", "The chief couplings in meV, each with the first atom's number of such neighbours: Pu–Pu −0.04 (2 at 7.10 Å), −0.02 (2 at 9.15 Å).", "All of one atom's couplings add up to: Pu −0.10 meV.", "Cooled in UppASD, the model ends in a spiral or canted state, 0.10 meV per spin below this order. In that state the Pu–Pu pairs at 7.10 Å that are parallel in this order have a mean cosine of −1.00, and the Pu–Pu pairs at 9.15 Å that are parallel in this order have a mean cosine of −1.00.", "In a classical Monte Carlo (UppASD) the cooled state orders at 0.16 K, against 0.40 K in mean field. That state isn't the collinear order that was calculated. In one direction its order has next to no stiffness, since its layers or chains are hardly coupled or since couplings cancel, and a lone layer or chain of such spins never quite orders. So the Monte Carlo's figure is only an estimate: the temperature at which the order spreads across the finite sample that was simulated, or across one of its layers. Whether and where the real crystal orders would depend on its anisotropy and on quantum fluctuations, which are left out. The Curie–Weiss temperature is −0.40 K for these classical spins.", "The remaining notes are on the crystal's structure and ground state.", "The ground state's moments on plutonium are the spins alone, without the orbital moments that spin–orbit coupling brings. The real moments on plutonium, and their order, may be quite different, or they may vanish.", "The magnetic order is undecided, since the lowest states are too close to rank with confidence. The spins lie 7.1 Å or more apart and hardly couple, so they would be paramagnetic at all but the lowest temperatures.", "The gap depends on the order: in r²SCAN+rVV10 and on the same k-points, another state, with opposed spins and no net moment, has a gap that is 0.09 eV wider."]}, "run_times": {"this_property": ["r²SCAN+rVV10 single point, 10 runs (24 atoms, spin-polarised): from 78 s to 3.7 min (both of those: 32 k-points) on 16 vCPUs, summing to 24 min.", "UppASD, classical Heisenberg Monte Carlo temperature scan with the model's ground state (1 spin and 2 couplings per cell, supercells of some thousands of spins): 53 s on 16 vCPUs (AMD EPYC).", "Together these used 6.7 vCPU-hours."]}}